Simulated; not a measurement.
{"material": "amorphous Al₇₀La₃₀ oxide", "family": "amorphous high-κ oxides", "design": {"base": "Al", "second": "La", "second_percent": 30, "third": null, "third_percent": 0, "fourth": null, "fourth_percent": 0, "nitrogen": 0}, "nominal_atomic_percent": {"Al": 28.0, "La": 12.0, "O": 60.0}, "method": "One cell of this glass, which learned potentials quenched from the melt and DFT then relaxed. One cell's values scatter about the glass's. Springs kept the hot anions from pairing. So fast a quench leaves more disorder than a real glass has, and the composition may really crystallise or unmix. VASP then calculated the cells in r²SCAN+rVV10 at one k-point, without spin. A cell counts as relaxed if no force is over 0.15 eV/Å. A learned potential proposes how the ions follow a strain or a field, and directions in which it slides are pinned. That can leave one cell's modulus a fifth too high. The moduli are Voigt's averages, an upper bound. Neighbours are counted within 1.32 times the cation's usual distance to its three nearest anions, and their means are over the cations. The mean bond length averages each kind of bond's median. The formation energy is from the elements' crystals and molecules, whose runs had their own cutoff and k-meshes, with no correction. The electrons' responses are plain r²SCAN's. The spectrum is of independent electrons on a finer mesh, with the empty bands raised by HSE06's shift. Tauc's line is fitted where α is 30,000 to 200,000 per cm, and no gap is given where it ends well below the cells' lowest transitions. The index is at 633 nm, from ε∞ in a finite field, with that spectrum's dispersion.", "check_against_measurements": {"summary": "Against measurements on dense films and bulk glasses of oxides and oxynitrides, this method's mean error, and its root-mean-square error in a change, were: density 1% low and 5% (45 cases); Young's modulus 18% low and 21% (29 cases); index 1% high and 3% (34 cases); dielectric constant κ 3% low and 37% (76 cases); Tauc gap 13% low and 23% (31 cases, and 1 with no value). Over amorphous materials of all sorts, they were 1% high and 2% for 50 bond lengths, and 1% high and 13% for 53 coordination numbers. No formation energy or thermal conductivity was compared.", "properties": {"density": {"bar": "met", "least_change_taken_as_resolved": "12%"}, "Young's modulus": {"bar": "missed, with an error in a change of 21% (23% among films), against a bar of 11% and 64% for predicting no change", "least_change_taken_as_resolved": "26%"}, "refractive index": {"bar": "missed, with an error in a change of 4.1% among films, against a bar of 3.5% and 19% for predicting no change", "least_change_taken_as_resolved": "7%"}, "dielectric constant κ": {"bar": "missed, with an error in a change of 37% (45% among films), against a bar of 15% and 90% for predicting no change", "least_change_taken_as_resolved": "57%"}, "Tauc gap": {"bar": "missed, with an error in a change of 23%, against a bar of 9% and 39% for predicting no change", "least_change_taken_as_resolved": "26%"}, "mean bond length": {"bar": "missed, with an error in a change of 2.7% among films, against a bar of 2% and 22% for predicting no change", "least_change_taken_as_resolved": "4%"}, "mean coordination number": {"bar": "missed, with an error in a change of 13% (15% among films), against a bar of 10% and 69% for predicting no change", "least_change_taken_as_resolved": "17%"}}}, "known_limit": "In the comparison with measurements, five of nine films with much La or Zr had a calculated κ of 1.6 to 1.8 times the measured one, though two of LaLuO₃ had a third too little. So a rise in κ that comes from adding either may not be real.", "atoms_in_the_cell": {"Al": 28, "La": 12, "O": 60}, "density_g_per_cm3": 4.383, "mean_coordination": 5.175, "mean_bond_length_angstrom": 2.086, "formation_energy_ev_per_atom": -3.383, "static_dielectric_constant": 13.712, "refractive_index": 1.819, "tauc_gap_ev": 5.756, "electronic_dielectric_constant": 3.243, "hse06_gap_between_levels_at_gamma_ev": 5.138, "failures": ["It gave no elastic constants. They came out unstable, which this method's noise can cause."], "structure_from_the_learned_potential": {"cubic_cell_side_angstrom": 10.874, "positions_angstrom": {"Al": [[9.802, 10.155, 2.084], [6.73, 1.095, 6.631], [8.577, 3.582, 5.329], [0.906, 2.994, 6.222], [2.201, 3.196, 1.575], [10.682, 5.556, 6.408], [3.641, 8.64, 9.146], [4.811, 2.36, 2.802], [10.281, 2.793, 0.323], [7.829, 1.118, 0.717], [10.381, 7.927, 4.573], [7.384, 9.1, 0.452], [1.113, 5.082, 3.76], [4.084, 10.227, 6.688], [3.5, 4.561, 7.297], [5.66, 0.26, 9.383], [3.651, 1.896, 5.735], [8.657, 9.728, 5.826], [7.911, 6.612, 5.258], [0.854, 8.673, 10.272], [3.294, 8.958, 1.162], [10.443, 6.993, 1.928], [7.627, 1.082, 3.75], [10.614, 2.189, 3.314], [2.127, 7.362, 6.609], [2.676, 6.14, 1.651], [5.494, 7.165, 0.188], [6.695, 4.294, 7.312]], "La": [[5.898, 7.711, 7.307], [0.701, 10.813, 6.97], [5.099, 3.683, 10.524], [4.689, 5.146, 4.447], [1.346, 5.507, 9.743], [9.083, 2.403, 8.406], [9.0, 9.682, 9.023], [5.957, 9.088, 3.692], [7.755, 4.487, 2.082], [2.413, 0.738, 10.423], [8.472, 6.048, 9.808], [1.699, 10.065, 3.73]], "O": [[6.374, 5.649, 0.258], [6.149, 6.911, 4.786], [9.311, 1.386, 10.601], [0.511, 1.844, 4.949], [9.69, 3.017, 1.926], [2.89, 4.625, 0.823], [1.577, 9.457, 0.909], [2.688, 3.107, 6.596], [3.302, 4.526, 8.998], [3.898, 7.262, 1.149], [7.337, 8.122, 9.869], [8.304, 8.339, 4.509], [4.865, 9.91, 8.31], [3.914, 9.74, 10.595], [9.317, 0.228, 7.158], [2.217, 7.74, 9.714], [10.029, 4.098, 10.017], [9.769, 4.013, 6.58], [0.67, 10.188, 9.299], [4.966, 9.166, 5.667], [7.968, 4.956, 4.458], [2.858, 8.849, 7.409], [7.382, 2.805, 6.411], [8.84, 2.316, 4.15], [1.143, 2.539, 0.32], [10.339, 9.672, 5.233], [2.793, 0.281, 5.772], [6.237, 8.288, 1.427], [6.964, 2.601, 0.775], [0.06, 0.549, 2.584], [7.009, 0.81, 8.331], [3.672, 9.525, 2.769], [9.029, 6.304, 1.193], [0.5, 2.137, 7.741], [2.668, 5.785, 3.35], [9.658, 6.784, 5.81], [5.444, 4.006, 2.526], [1.324, 7.983, 5.15], [0.96, 4.639, 5.427], [7.405, 5.868, 6.945], [10.687, 6.233, 3.506], [7.137, 3.982, 8.941], [5.002, 1.027, 6.469], [7.453, 0.116, 5.25], [3.424, 6.162, 6.477], [0.931, 6.299, 7.514], [4.838, 7.356, 9.409], [1.075, 6.618, 1.101], [3.527, 2.034, 1.582], [6.822, 10.724, 10.77], [10.333, 7.691, 9.772], [5.985, 1.169, 3.253], [7.92, 8.815, 7.148], [4.481, 1.509, 9.705], [9.092, 9.472, 0.645], [8.266, 0.251, 2.333], [1.116, 3.502, 2.927], [3.928, 2.722, 4.266], [5.103, 4.198, 6.697], [10.493, 8.636, 2.787]]}}, "structure_relaxed_by_dft": {"cubic_cell_side_angstrom": 10.862, "positions_angstrom": {"Al": [[9.801, 10.143, 2.084], [6.725, 1.09, 6.627], [8.58, 3.578, 5.324], [0.917, 2.981, 6.208], [2.202, 3.197, 1.579], [10.669, 5.553, 6.411], [3.627, 8.63, 9.128], [4.809, 2.355, 2.798], [10.266, 2.788, 0.321], [7.819, 1.11, 0.719], [10.355, 7.923, 4.569], [7.382, 9.086, 0.484], [1.111, 5.084, 3.758], [4.073, 10.216, 6.675], [3.498, 4.56, 7.288], [5.646, 0.243, 9.384], [3.649, 1.895, 5.727], [8.641, 9.722, 5.826], [7.907, 6.611, 5.258], [0.839, 8.668, 10.258], [3.307, 8.95, 1.146], [10.429, 6.988, 1.931], [7.629, 1.088, 3.747], [10.612, 2.185, 3.311], [2.13, 7.358, 6.599], [2.691, 6.141, 1.645], [5.515, 7.176, 0.156], [6.691, 4.284, 7.299]], "La": [[5.848, 7.682, 7.273], [0.686, 10.797, 6.943], [5.099, 3.684, 10.519], [4.686, 5.149, 4.435], [1.346, 5.49, 9.748], [9.069, 2.395, 8.395], [8.955, 9.669, 9.022], [5.961, 9.102, 3.692], [7.759, 4.489, 2.076], [2.402, 0.747, 10.41], [8.449, 6.037, 9.788], [1.708, 10.031, 3.714]], "O": [[6.371, 5.643, 0.263], [6.152, 6.902, 4.771], [9.297, 1.38, 10.585], [0.517, 1.838, 4.938], [9.674, 3.008, 1.924], [2.897, 4.621, 0.826], [1.588, 9.447, 0.903], [2.689, 3.106, 6.593], [3.292, 4.527, 8.987], [3.905, 7.258, 1.117], [7.276, 8.092, 9.898], [8.311, 8.323, 4.499], [4.857, 9.897, 8.292], [3.933, 9.73, 10.571], [9.285, 0.208, 7.152], [2.204, 7.738, 9.703], [10.007, 4.094, 10.003], [9.743, 4.022, 6.594], [0.657, 10.172, 9.274], [4.936, 9.146, 5.647], [7.974, 4.951, 4.452], [2.852, 8.841, 7.398], [7.377, 2.798, 6.401], [8.848, 2.308, 4.151], [1.142, 2.554, 0.318], [10.315, 9.67, 5.223], [2.783, 0.283, 5.768], [6.222, 8.281, 1.448], [6.954, 2.592, 0.78], [0.074, 0.549, 2.572], [6.996, 0.802, 8.334], [3.679, 9.521, 2.753], [9.019, 6.297, 1.194], [0.5, 2.133, 7.727], [2.665, 5.793, 3.347], [9.65, 6.786, 5.82], [5.441, 4.003, 2.528], [1.319, 7.979, 5.147], [0.947, 4.627, 5.42], [7.395, 5.862, 6.946], [10.666, 6.23, 3.511], [7.125, 3.974, 8.932], [4.996, 1.024, 6.459], [7.441, 0.116, 5.241], [3.436, 6.163, 6.468], [0.949, 6.284, 7.508], [4.818, 7.334, 9.373], [1.078, 6.612, 1.108], [3.524, 2.034, 1.582], [6.821, 10.699, 10.759], [10.305, 7.676, 9.754], [5.987, 1.169, 3.254], [7.885, 8.792, 7.132], [4.469, 1.501, 9.693], [9.092, 9.448, 0.652], [8.262, 0.243, 2.331], [1.112, 3.505, 2.926], [3.92, 2.719, 4.257], [5.099, 4.19, 6.688], [10.486, 8.627, 2.785]]}}, "run_times": ["melt and quench on the learned potential PET-MAD-S 1.6 (with VASP's single points, to correct its pressure), 6 runs (100 atoms): 3,634 to 8,168 s each on 4 vCPUs (AMD EPYC, Intel Xeon).", "r²SCAN+rVV10 relaxation in VASP, 6 runs (100 atoms): 486 to 1,492 s each on 16 vCPUs (AMD EPYC).", "r²SCAN response to a field in VASP, 4 runs (100 atoms): 1,799 to 2,536 s each on 16 vCPUs (AMD EPYC).", "r²SCAN+rVV10 force constants in VASP, 4 runs (100 atoms): 505 to 909 s each on 16 vCPUs (AMD EPYC).", "r²SCAN+rVV10 elastic constants in VASP, 5 runs (100 atoms): 1,264 to 2,963 s each on 16 vCPUs (AMD EPYC, Intel Xeon).", "HSE06 levels in VASP, 4 runs (100 atoms): 144 to 314 s each on 16 vCPUs (AMD EPYC, Intel Xeon).", "r²SCAN optical spectrum in VASP, 4 runs (100 atoms): 649 to 874 s each on 16 vCPUs (AMD EPYC, Intel Xeon).", "r²SCAN+rVV10 elastic constants in VASP, with no result: 1,528 s on 16 vCPUs (AMD EPYC)."]}